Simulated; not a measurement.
{"formula": "AcAlPuO6", "space_group": "P312", "property": "magnetic ground state among collinear orders", "method": {"name": "r²SCAN+U (U = 1 eV on Pu)", "program": "dft", "known_error": "Our tests don't give its error for the magnetic order of a compound of Np or Pu, and it can choose the wrong order, or give one to a crystal that really has none."}, "notes": ["The moments are spins alone, and a site's is that within a sphere whose radius is about 0.4 of its atom's shortest bond.", "The values with spin–orbit coupling rest on a further run, with no atom moved and the spins started along c. All the others leave it out. A small change in an actinide's spin doesn't show that the coupling matters little.", "The moments on plutonium are the spins alone, without the orbital moment, which opposes the spin and is usually as large or larger. The real moments on plutonium, and their order, may be quite different, or they may vanish.", "With spin–orbit coupling a gap in r²SCAN+U is usually too narrow, so it needn't be nearer the real one than the gap without."], "caution": "Some of these results are doubtful; see the notes after them.", "values": {"magnetic_order": "ferromagnetic", "kind_of_order_is_decided_in_this_method": false, "net_moment_μB_per_formula_unit": 2.0, "magnetisation_T": 0.18, "site_moments_μB": {"Pu": 2.15, "O": -0.09}, "with_spin_orbit": {"sizes_of_spin_moments_μB": {"Pu": 1.98}, "net_spin_moment_μB_per_formula_unit": 1.92}, "without_it_on_the_same_k_points": {"sizes_of_spin_moments_μB": {"Pu": 2.15}, "net_spin_moment_μB_per_formula_unit": 2.0}, "list_of_orders": [{"order": "spins opposed in none of the Pu–Pu pairs at 5.27 Å and all at 5.43 Å", "energy_meV_per_magnetic_atom": -0.2}, {"order": "spins opposed in none of the Pu–Pu pairs at 5.27 Å and half at 5.43 Å", "energy_meV_per_magnetic_atom": -0.1}, {"order": "parallel spins", "energy_meV_per_magnetic_atom": 0}, {"order": "spins opposed in 1/3 of the Pu–Pu pairs at 5.27 Å and all at 5.43 Å", "energy_meV_per_magnetic_atom": 4.4}]}, "structure": {"cell": {"a": 5.265, "c": 5.426}, "sites": [["Al", "1a", 0, 0, 0], ["Ac", "1d", "1/3", "2/3", 0.5], ["Pu", "1e", "2/3", "1/3", 0], ["O", "6l", 0.3143, 0.0288, 0.2032]], "relaxed_in": "r²SCAN+U (U = 1 eV on Pu)", "starting_structure": "a calculated one from the Alexandria database"}, "ground_state": {"method": "r²SCAN+U", "program": "dft", "energy_above_hull_meV_per_atom": 124}, "notes_on_the_results": {"notes": ["By their coarse meshes of k-points, the list's energies can be several meV off.", "The magnetic order is undecided, since the lowest states are too close to rank with confidence. One of them has opposed spins and no net moment, and the values are for another.", "No state is clearly lower than this one, of those found from seven collinear starts. The list's distances and energies, per Pu, are from rougher runs with fewer k-points, on the structure relaxed from parallel spins. With the full k-points, and relaxed only where that promised a gain, the best other state lies 0.2 meV per Pu lower. That is so slight that parallel spins are shown by convention. The gap depends on the order: in r²SCAN+U and on the same k-points, another state, with opposed spins and no net moment, has a gap that is 0.10 eV wider. The list leaves out further states, from +8.9 up.", "The electrons with a U may settle in several states, and this is the lowest that a search found in this cell."]}}